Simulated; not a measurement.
{"formula": "Sc4CoRu2Sn", "space_group": "R-3m", "property": "plasma frequency and Fermi velocity", "method": {"name": "r²SCAN", "program": "The DFT code and BoltzTraP2 26.3.1", "known_error": "In our tests on 28 metals, its plasma frequencies missed the measured ones by 13% in the median and were mostly too high, most of all in the magnets Fe and FeSn, at 1.7 and 2.6 times the measured."}, "notes": ["BoltzTraP2 interpolated the bands from 515 irreducible k-points. The sums over the Fermi surface are at 300 K, without spin–orbit coupling. The plasma frequency is Drude's, unscreened. All electrons are taken to have one mean free path λ, which isn't calculated. Correlations that make electrons heavier are left out.", "These are the figures of the magnetic order that is given, and can change much with that order.", "The remaining notes are on the crystal's structure and ground state.", "r²SCAN puts the magnetic metals Cr, Fe and Co too low in energy beside many of their compounds, so one that has been made can seem unstable, most of all where that element is among its competing phases.", "r²SCAN can give a metal moments that are too large, or that the real one lacks, and can choose the wrong order."], "values": {"plasma_frequency_eV": 2.12, "rms_fermi_velocity_1e5_m_per_s": 3.32, "resistivity_times_mean_free_path_1e-16_ohm_m2": 41.0, "lowest_plasma_frequency_eV": 0.86, "highest_plasma_frequency_eV": 2.52, "resistivity_times_mean_free_path_along_best_axis_1e-16_ohm_m2": 29.8, "resistivity_times_mean_free_path_along_worst_axis_1e-16_ohm_m2": 164}, "structure": {"cell": {"a": 4.623, "c": 22.799}, "sites": [["Sc", "6c", 0, 0, 0.1162], ["Sc", "6c", 0, 0, 0.3689], ["Co", "3a", 0, 0, 0], ["Ru", "6c", 0, 0, 0.249], ["Sn", "3b", 0, 0, 0.5]], "relaxed_in": "r²SCAN", "starting_structure": "a calculated one from the Alexandria database"}, "ground_state": {"method": "r²SCAN", "program": "dft", "energy_above_hull_meV_per_atom": 46, "magnetic_order": "antiferromagnetic"}, "notes_on_the_results": {"notes": ["The plasma frequency is 2.52 eV in the ab plane and 0.86 along c, with a root mean square of 2.12. On their own k-mesh, these sums have 0.27 states per eV and atom at the Fermi level.", "The resistivity times λ is 29.8 × 10⁻¹⁶ Ω m² in the ab plane and 164 along c, with a harmonic mean of 41.0."]}, "run_times": {"this_property": ["r²SCAN single point with band energies, 8 runs (16 atoms, 392 k-points, spin-polarised): from 26 s (bands at 30 k-points) to 1.8 min (bands at 320 k-points) on 16 vCPUs (AMD EPYC), summing to 9.7 min.", "BoltzTraP2, band interpolation and Boltzmann transport, 4 runs (16 atoms, 14 bands): from 3 s (30 irreducible k-points) to 5 s (515 irreducible k-points) on 4 vCPUs (AMD EPYC), summing to 16 s.", "Together these used 2.6 vCPU-hours."]}}